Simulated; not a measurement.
{"material": "amorphous SiO₂/largely crystalline HfO₂ with an oxide layer of 75% Sr and 25% Zr", "family": "dipole layers between amorphous silica and largely crystalline hafnia", "design": {"dopant": "Sr", "codopant": "Zr", "share": 25}, "added_cations_1e14_per_cm2": {"Sr": 5.44, "Zr": 1.81}, "method": "Learned potentials made this structure. NEP89 quenched the two films, and PET-MAD relaxed them, and then, with every mass set to 25 u, melted the middle of the stack at 5000 K, held it at 3200 K for 4.5 ps, cooled it to 1400 K in 9 ps and then to 100 K, and relaxed it. r²SCAN at 500 eV (PAW, Γ point, dipole correction) then relaxed it for up to 12 steps, towards 0.12 eV/Å. Atoms tagged 0 stayed where the potentials put them, and those tagged 2 moved as one body. The undoped stacks' and crystalline oxides' values were calculated beforehand in the DFT code, with the same PAW files. A threshold shift is the vacuum step of a blank, which is the same stack with a layer of HfO₂, less this stack's.", "check_against_measurements": "This method missed its check: for six elements, differences between mean shifts were 0.32 V off, where 0.25 was allowed and predicting no change gives 0.44. That supports a large change's direction, and not its size. The other quantities are unchecked. Measured with Sr alone, in other stacks: the most negative of five caps of unknown dose (Kirsch et al., Applied Physics Letters, 2008), whose shifts were 0.25 to 0.6 V in size (Sivasubramani et al., VLSI Symposium 2007). No measured shift was compared for Zr.", "limits": "There is no silicon channel, gate metal or fixed charge, and the layer was put at the interface by hand. The potentials have no explicit long-range electrostatics. PET-MAD's energies favour large dipoles more than r²SCAN's do, so it probably exaggerates differences between layers. The slab's free faces can set its gap. The melt's height is fixed by an assumed volume for each oxide, which the added thickness mostly repeats.", "note": "This is one small glass. Its step scatters from glass to glass by 0.6 to 1.2 V, depending on the layer, so only the mean of many is a prediction. A state's shares are as the DFT code divides it among the atoms, and another division would give other shares.", "zero_of_the_shifts": "The blank only adds HfO₂ to HfO₂, which should shift nothing, yet its vacuum step lies 0.26 ± 0.05 V from that of the stack with no layer, for an unknown cause. So the zero of these shifts is unsure by about that much, and those from the blank were mostly more negative than the measured ones.", "threshold_shift_of_all_cells_V": {"mean": -1.057, "standard_error": 0.075, "cells": 128, "mean_from_the_stack_with_no_layer": -0.793}, "r2SCAN": {"vacuum_step_hafnia_less_silica_eV": -1.045, "slab_gap_eV": 4.202, "highest_filled_state_shares": {"O": 0.93, "Si": 0.0, "Hf": 0.05, "Sr": 0.01, "Zr": 0.0}, "lowest_empty_state_shares": {"O": 0.39, "Si": 0.0, "Hf": 0.61, "Sr": 0.0, "Zr": 0.0}, "threshold_shift_V": -0.795, "largest_force_left_eV_per_angstrom": 0.116, "dopants": {"Sr": {"effective_coordination_number": 5.64, "oxygen_bond_angstrom": 2.561, "share_of_its_oxygens_on_Si": 0.42, "share_of_its_oxygens_on_Hf": 0.5}, "Zr": {"effective_coordination_number": 4.4, "oxygen_bond_angstrom": 2.013, "share_of_its_oxygens_on_Si": 0.5, "share_of_its_oxygens_on_Hf": 0.3}}, "Si_O_Si_bridges": 44, "oxygens_on_one_Si": 8, "O_O_bonds": 0}, "structure_from_the_learned_potentials": {"cell_angstrom": [10.5, 10.5, 29.0], "elements": "O Si O Si O O Si Si O Si O Si O O O O Si O O O O Si Si O O O Si O O O O O Si O O O O Si O O O O Si O O Si Si Si O O O Si O O Si O O O O O O Si Si O O O O O Si Si Si Si O Hf O O Hf O O O Hf Hf O O O Hf O Hf O Hf O O Hf O O O O Hf O O O O O Hf Hf O O Hf Hf O O Hf Hf O Hf O O Hf O O O O O O O O Hf O Hf O Hf O O O O O O Hf O O O Hf Hf Hf Sr Sr O O Sr Zr Sr Sr Sr O O O O O O Zr O O", "tags": "001110000111110001010111100110010101011101101011111100110110000000000011112222222112121111212222121111112121222222222121111222211122121211112111111111111111111111", "positions_angstrom": [[10.264, 2.8, 5.449], [2.263, 7.018, 6.993], [4.988, 5.178, 12.217], [6.233, 2.353, 11.543], [5.3, 7.589, 12.977], [3.798, 2.827, 8.238], [10.419, 5.594, 7.488], [8.931, 3.667, 5.957], [3.517, 6.931, 5.99], [4.148, 6.496, 12.641], [4.07, 0.822, 9.983], [3.757, 2.397, 9.745], [5.017, 3.102, 10.519], [5.516, 9.371, 10.984], [2.628, 7.058, 8.573], [5.298, 7.05, 7.814], [6.586, 6.3, 8.406], [9.184, 1.353, 12.433], [7.691, 7.498, 8.471], [9.208, 7.184, 10.83], [1.378, 5.684, 6.81], [9.87, 0.169, 13.381], [5.258, 9.197, 12.64], [9.053, 2.361, 9.852], [0.415, 0.748, 10.645], [4.754, 1.205, 6.297], [3.985, 2.627, 6.634], [6.63, 1.15, 10.494], [0.942, 0.335, 13.623], [5.816, 10.239, 8.267], [1.142, 0.468, 6.079], [3.834, 9.729, 13.104], [9.658, 3.0, 8.519], [2.24, 4.046, 12.864], [2.437, 2.69, 6.085], [3.307, 7.066, 11.341], [10.167, 6.987, 8.265], [10.2, 7.884, 11.965], [4.228, 5.222, 9.77], [0.225, 6.932, 13.113], [7.506, 3.908, 5.171], [0.791, 8.709, 10.995], [5.565, 0.062, 9.89], [3.308, 9.922, 7.389], [0.169, 3.33, 11.568], [5.055, 7.336, 6.226], [0.295, 9.813, 9.889], [9.075, 7.701, 9.273], [6.601, 5.72, 9.909], [6.966, 3.792, 11.463], [9.311, 9.313, 9.421], [5.607, 4.747, 10.765], [1.452, 8.335, 6.485], [1.031, 9.946, 8.485], [2.977, 6.22, 9.966], [2.446, 2.784, 10.574], [5.306, 8.948, 6.003], [1.688, 5.306, 10.447], [9.416, 9.168, 12.776], [5.923, 6.235, 5.361], [10.247, 4.506, 8.671], [1.723, 9.815, 7.064], [6.281, 4.722, 5.932], [6.855, 5.044, 7.422], [4.933, 3.802, 6.004], [8.547, 2.899, 7.34], [9.44, 5.187, 6.267], [0.447, 2.175, 7.934], [0.943, 2.064, 6.364], [4.836, 10.209, 6.961], [1.642, 3.998, 11.387], [9.936, 1.952, 11.137], [2.305, 5.428, 18.118], [0.829, 9.364, 18.385], [0.635, 6.47, 23.765], [0.63, 8.912, 23.827], [9.384, 2.524, 23.404], [2.38, 6.519, 21.807], [4.13, 6.469, 23.764], [2.382, 1.272, 21.823], [2.38, 7.765, 23.396], [4.089, 4.173, 18.252], [5.829, 0.28, 18.058], [9.381, 9.244, 22.014], [2.455, 2.901, 18.005], [5.883, 2.524, 23.404], [4.14, 0.212, 20.128], [5.84, 1.581, 19.642], [0.328, 7.612, 19.264], [2.2, 6.599, 19.676], [5.878, 6.523, 21.806], [5.708, 2.895, 17.919], [0.634, 5.106, 22.289], [2.381, 3.99, 22.007], [7.632, 8.912, 23.829], [0.632, 3.668, 23.823], [5.534, 8.293, 18.86], [9.381, 7.768, 23.397], [9.358, 10.228, 18.34], [7.908, 7.693, 19.366], [2.384, 0.299, 18.071], [6.065, 5.465, 18.029], [4.149, 2.804, 19.904], [9.347, 6.325, 19.7], [4.132, 10.358, 22.305], [0.658, 2.64, 19.837], [9.384, 6.52, 21.81], [0.66, 3.946, 18.173], [7.633, 10.36, 22.307], [5.883, 3.994, 22.01], [7.633, 1.226, 23.782], [2.382, 2.522, 23.405], [0.632, 10.358, 22.306], [9.385, 3.99, 22.005], [7.635, 5.106, 22.286], [0.635, 1.225, 23.781], [4.13, 8.91, 23.825], [9.467, 1.415, 19.562], [4.133, 1.224, 23.78], [4.196, 4.536, 16.212], [4.156, 5.642, 19.985], [9.349, 5.133, 18.076], [9.806, 2.459, 17.753], [5.883, 9.248, 22.017], [7.635, 3.669, 23.82], [5.882, 1.276, 21.823], [5.881, 7.766, 23.396], [2.697, 8.357, 18.962], [7.416, 9.436, 18.444], [0.713, 0.113, 20.147], [4.131, 5.106, 22.288], [2.381, 9.244, 22.014], [7.608, 5.265, 20.199], [9.383, 1.271, 21.824], [0.882, 4.163, 15.946], [7.63, 6.471, 23.76], [4.037, 8.715, 16.326], [2.454, 1.569, 19.697], [0.623, 5.245, 20.145], [7.516, 0.129, 20.172], [4.131, 3.667, 23.821], [7.568, 3.948, 17.86], [4.103, 9.535, 18.052], [6.065, 6.582, 19.691], [0.841, 1.252, 16.018], [2.981, 1.354, 12.741], [7.731, 2.546, 19.428], [5.536, 1.938, 12.895], [5.631, 2.312, 15.377], [2.625, 4.246, 14.941], [2.177, 8.533, 14.572], [9.289, 5.178, 14.502], [5.492, 6.778, 15.79], [6.504, 9.72, 13.543], [3.381, 6.245, 14.056], [7.26, 8.968, 16.53], [7.855, 7.009, 14.679], [9.121, 0.18, 14.807], [0.838, 9.256, 16.474], [7.927, 8.939, 14.678], [3.063, 2.35, 14.936], [7.591, 3.796, 15.954]]}, "structure_after_r2SCAN": {"cell_angstrom": [10.5, 10.5, 29.0], "elements": "O Si O Si O O Si Si O Si O Si O O O O Si O O O O Si Si O O O Si O O O O O Si O O O O Si O O O O Si O O Si Si Si O O O Si O O Si O O O O O O Si Si O O O O O Si Si Si Si O Hf O O Hf O O O Hf Hf O O O Hf O Hf O Hf O O Hf O O O O Hf O O O O O Hf Hf O O Hf Hf O O Hf Hf O Hf O O Hf O O O O O O O O Hf O Hf O Hf O O O O O O Hf O O O Hf Hf Hf Sr Sr O O Sr Zr Sr Sr Sr O O O O O O Zr O O", "tags": "001110000111110001010111100110010101011101101011111100110110000000000011112222222112121111212222121111112121222222222121111222211122121211112111111111111111111111", "positions_angstrom": [[10.264, 2.8, 5.449], [2.263, 7.018, 6.993], [4.976, 5.175, 12.185], [6.215, 2.332, 11.506], [5.273, 7.587, 12.893], [3.798, 2.827, 8.238], [10.419, 5.594, 7.488], [8.931, 3.667, 5.957], [3.517, 6.931, 5.99], [4.12, 6.495, 12.556], [4.057, 0.799, 9.971], [3.726, 2.365, 9.728], [4.953, 3.076, 10.545], [5.512, 9.291, 10.859], [2.628, 7.058, 8.573], [5.298, 7.05, 7.814], [6.586, 6.3, 8.406], [9.09, 1.414, 12.37], [7.691, 7.498, 8.471], [9.212, 7.189, 10.803], [1.378, 5.684, 6.81], [9.832, 0.232, 13.271], [5.224, 9.179, 12.498], [8.998, 2.381, 9.825], [0.351, 0.77, 10.606], [4.754, 1.205, 6.297], [3.985, 2.627, 6.634], [6.611, 1.129, 10.467], [0.898, 0.454, 13.451], [5.816, 10.239, 8.267], [1.142, 0.468, 6.079], [3.791, 9.721, 12.902], [9.658, 3.0, 8.519], [2.282, 4.063, 12.724], [2.437, 2.69, 6.085], [3.292, 7.058, 11.264], [10.167, 6.987, 8.265], [10.215, 7.916, 11.896], [4.213, 5.181, 9.73], [0.269, 7.008, 13.057], [7.506, 3.908, 5.171], [0.808, 8.723, 10.935], [5.55, 0.046, 9.861], [3.308, 9.922, 7.389], [0.139, 3.353, 11.522], [5.055, 7.336, 6.226], [0.27, 9.831, 9.864], [9.076, 7.71, 9.253], [6.571, 5.732, 9.908], [6.94, 3.77, 11.39], [9.293, 9.323, 9.396], [5.585, 4.727, 10.735], [1.452, 8.335, 6.485], [1.031, 9.946, 8.485], [2.973, 6.19, 9.918], [2.371, 2.739, 10.483], [5.306, 8.948, 6.003], [1.664, 5.294, 10.356], [9.42, 9.232, 12.634], [5.923, 6.235, 5.361], [10.247, 4.506, 8.671], [1.723, 9.815, 7.064], [6.281, 4.722, 5.932], [6.855, 5.044, 7.422], [4.933, 3.802, 6.004], [8.547, 2.899, 7.34], [9.44, 5.187, 6.267], [0.447, 2.175, 7.934], [0.943, 2.064, 6.364], [4.836, 10.209, 6.961], [1.621, 3.983, 11.287], [9.889, 1.98, 11.098], [2.33, 5.662, 17.694], [0.84, 9.556, 18.042], [0.649, 6.686, 23.364], [0.644, 9.128, 23.425], [9.398, 2.74, 23.002], [2.394, 6.735, 21.405], [4.144, 6.685, 23.362], [2.396, 1.487, 21.421], [2.395, 7.981, 22.994], [4.125, 4.374, 17.952], [5.852, 0.502, 17.623], [9.395, 9.46, 21.612], [2.46, 3.136, 17.678], [5.898, 2.74, 23.003], [4.156, 0.416, 19.725], [5.847, 1.772, 19.277], [0.356, 7.815, 18.902], [2.22, 6.808, 19.273], [5.892, 6.739, 21.404], [5.76, 3.12, 17.662], [0.648, 5.322, 21.887], [2.396, 4.205, 21.605], [7.646, 9.128, 23.427], [0.646, 3.884, 23.421], [5.544, 8.544, 18.551], [9.395, 7.983, 22.995], [9.365, 10.46, 17.952], [7.923, 7.918, 19.011], [2.386, 0.508, 17.676], [6.098, 5.674, 17.676], [4.146, 3.0, 19.567], [9.36, 6.556, 19.306], [4.146, 10.574, 21.903], [0.653, 2.828, 19.454], [9.398, 6.735, 21.408], [0.653, 4.174, 17.843], [7.647, 10.576, 21.905], [5.897, 4.21, 21.608], [7.647, 1.442, 23.38], [2.396, 2.737, 23.003], [0.646, 10.574, 21.904], [9.4, 4.206, 21.603], [7.649, 5.322, 21.884], [0.649, 1.44, 23.38], [4.144, 9.126, 23.423], [9.449, 1.616, 19.21], [4.147, 1.44, 23.378], [4.279, 4.606, 15.919], [4.169, 5.853, 19.6], [9.37, 5.409, 17.663], [9.673, 2.759, 17.454], [5.897, 9.464, 21.615], [7.649, 3.884, 23.418], [5.896, 1.491, 21.421], [5.895, 7.982, 22.994], [2.71, 8.578, 18.611], [7.424, 9.636, 18.068], [0.721, 0.322, 19.768], [4.146, 5.321, 21.886], [2.395, 9.46, 21.612], [7.639, 5.474, 19.794], [9.397, 1.486, 21.422], [0.831, 4.245, 15.67], [7.644, 6.687, 23.358], [4.042, 8.827, 16.007], [2.457, 1.772, 19.31], [0.637, 5.444, 19.731], [7.515, 0.325, 19.785], [4.145, 3.883, 23.419], [7.651, 4.122, 17.578], [4.115, 9.734, 17.677], [6.09, 6.81, 19.302], [0.798, 1.424, 15.766], [3.012, 1.382, 12.661], [7.73, 2.757, 19.181], [5.537, 1.916, 12.858], [5.654, 2.383, 15.256], [2.633, 4.309, 14.78], [2.138, 8.552, 14.349], [9.279, 5.194, 14.286], [5.527, 6.858, 15.499], [6.476, 9.75, 13.345], [3.315, 6.284, 13.938], [7.204, 8.94, 16.247], [7.863, 7.041, 14.362], [9.082, 0.214, 14.686], [0.807, 9.375, 16.154], [7.92, 8.955, 14.425], [3.029, 2.4, 14.806], [7.595, 3.917, 15.68]]}, "run_times": ["melt and quench of 2 cells with the learned potential PET-MAD, 64 runs (162 atoms): 3,407 to 6,170 s each on 4 vCPUs (AMD EPYC).", "r²SCAN relaxation, 128 runs (162 atoms): 111 to 1,262 s each on 16 vCPUs (AMD EPYC, Intel Xeon).", "HSE06 single point, 4 runs (162 atoms): 439 to 702 s each on 16 vCPUs (AMD EPYC)."]}